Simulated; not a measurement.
{"formula": "Y4SnTeSe2", "space_group": "P2/m", "property": "plasma frequency and Fermi velocity", "method": {"name": "r²SCAN+rVV10", "program": "The DFT code and BoltzTraP2 26.3.1", "known_error": "In our tests on 28 metals, its plasma frequencies missed the measured ones by 13% in the median and were mostly too high, most of all in the magnets Fe and FeSn, at 1.7 and 2.6 times the measured."}, "notes": ["BoltzTraP2 interpolated the bands from 5590 irreducible k-points. The sums over the Fermi surface are at 300 K, without spin–orbit coupling. The plasma frequency is Drude's, unscreened. All electrons are taken to have one mean free path λ, which isn't calculated. Correlations that make electrons heavier are left out."], "structure": {"cell": {"a": 7.291, "b": 4.213, "c": 7.342, "beta": 109.42}, "sites": [["Y", "2m", 0.2669, 0, 0.7659], ["Y", "2n", 0.2598, 0.5, 0.2458], ["Sn", "1a", 0, 0, 0], ["Te", "1f", 0, 0.5, 0.5], ["Se", "1e", 0.5, 0.5, 0], ["Se", "1g", 0.5, 0, 0.5]], "relaxed_in": "r²SCAN+rVV10", "starting_structure": "a calculated one from the Alexandria database"}, "values": {"plasma_frequency_eV": 3.68, "rms_fermi_velocity_1e5_m_per_s": 6.27, "resistivity_times_mean_free_path_1e-16_ohm_m2": 23.8, "lowest_plasma_frequency_eV": 3.47, "highest_plasma_frequency_eV": 3.94, "resistivity_times_mean_free_path_along_best_axis_1e-16_ohm_m2": 21.7, "resistivity_times_mean_free_path_along_worst_axis_1e-16_ohm_m2": 26.3}, "ground_state": {"method": "r²SCAN+rVV10", "program": "dft", "energy_above_hull_meV_per_atom": 26, "magnetic_order": "none"}, "notes_on_the_results": {"notes": ["The plasma frequency is 3.94 eV at 10° from [10−1], 3.60 along b and 3.47 at 9° from [101], with a root mean square of 3.68. On their own k-mesh, these sums have 0.35 states per eV and atom at the Fermi level.", "The resistivity times λ is 21.7 × 10⁻¹⁶ Ω m² at 19° from a, 23.8 along b and 26.3 at 19° from the normal to the ab plane, with a harmonic mean of 23.8."]}, "run_times": {"this_property": ["r²SCAN+rVV10 single point with band energies, 11 runs (8 atoms, 240 k-points): from 9 s (bands at 275 k-points) to 44 s (bands at 1,864 k-points) on 16 vCPUs, summing to 4.5 min.", "BoltzTraP2, band interpolation and Boltzmann transport, 4 runs (8 atoms, 4 bands): from 5 s (104 irreducible k-points) to 22 s (2,006 irreducible k-points) on 4 vCPUs, summing to 37 s.", "BoltzTraP2, band interpolation and Boltzmann transport (8 atoms, 4 bands, 5,590 irreducible k-points): 88 s on 32 vCPUs (AMD EPYC).", "Together these used 2.0 vCPU-hours."]}}